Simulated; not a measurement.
{"formula": "AsS2", "space_group": "P2_1", "property": "point defect", "of": {"defect": "Se on S's site", "site": ["S", "2a", 0.3957, 0.8154, 0.2457]}, "method": {"name": "DD-RSH-CAM supercell at one k-point, with the atoms held where r²SCAN+rVV10 left them after a search in PBEsol, and corrected for its size", "program": "VASP 6.6.1, with our DFT code for the band gap and the permittivities, and pydefect 0.10.1 for the correction", "known_error": "This sort of defect wasn't checked systematically, but donors' levels deeper than 0.1 eV were 0.4 eV from measured ones on average, and anion vacancies' 0.2 eV."}, "notes": ["VASP then ran DD-RSH-CAM on four of the defect's structures and on the perfect cell, with the atoms held. Those are the states that were stable in r²SCAN or might become so, and the hybrid hasn't tested any other charge. The valence-band top is the perfect cell's highest level, moved by r²SCAN's step from its k-point to the true top, and the gap of 2.3 eV is DD-RSH-CAM's by our DFT code. DD-RSH-CAM's share of exact exchange falls from 100% at short range to 14% at long range, which is the inverse of the crystal's electronic permittivity, and is half way between at 0.4 Å.", "An electron that might trap itself beside it wasn't sought. Only the nearest neighbours are listed, so longer bonds may be left out.", "The remaining notes are on the crystal's structure and ground state.", "The gap in r²SCAN+rVV10 is typically 20 to 30% too narrow, by our tests."], "caution": "Some of these results are doubtful; see the notes after them.", "values": {"host_band_gap_eV": 2.28, "stable_charges": [0, -2], "transition_levels": [{"charges": "0/-2", "above_valence_band_eV": 2.05, "below_conduction_band_eV": 0.23}]}, "structure": {"cell": {"a": 7.154, "b": 10.007, "c": 7.922, "beta": 106.16}, "sites": [["As", "2a", 0.0355, 0, 0.3759], ["As", "2a", 0.1107, 0.5092, 0.1562], ["As", "2a", 0.2676, 0.2839, 0.9375], ["As", "2a", 0.4055, 0.2906, 0.4684], ["S", "2a", 0.0509, 0.2848, 0.6594], ["S", "2a", 0.0532, 0.2877, 0.1117], ["S", "2a", 0.237, 0.9742, 0.6592], ["S", "2a", 0.2693, 0.0007, 0.2194], ["S", "2a", 0.3186, 0.5054, 0.9783], ["S", "2a", 0.3191, 0.5065, 0.4359], ["S", "2a", 0.3616, 0.7885, 0.6858], ["S", "2a", 0.3957, 0.8154, 0.2457]], "relaxed_in": "r²SCAN+rVV10", "starting_structure": "a calculated one from the Materials Project"}, "ground_state": {"method": "r²SCAN+rVV10", "program": "our DFT code", "energy_above_hull_meV_per_atom": 18, "magnetic_order": "none"}, "notes_on_the_results": {"notes": ["Charges from +2 to −2 were calculated, in a supercell of 72 atoms whose images lie 10.0 Å apart. There, at one mean-value k-point, away from Γ, VASP relaxed 19 defect structures with PBEsol, and then, with r²SCAN+rVV10, the best at each charge that the defect held. A relaxation stops, often at its first step in the second functional, once it is predicted to gain under 4 meV more in the first or 8 meV in the second, and that gain is counted. One that runs out of steps may have up to 50 meV left. The size correction (after Kumagai and Oba) uses a static permittivity of 7.4 to 13.7 by axis. Of three sites it is on the one that is lowest at a charge of 0, by 0.06 and 0.06 eV in PBEsol. Its other charges were started only there, and on another site its levels may differ. Of the eight sites that S has, only three were calculated.", "As the Fermi level rises through the gap, the defect's charge goes from 0 to −2. (0/−2) lies 2.05 eV above the valence-band top and 0.23 eV below the conduction-band bottom. It takes more than one electron at once (negative U), and there the charge −1 lies 0.25 eV higher. No positive state was found to be stable in the gap (though the crossing (+2/0) lies only 0.03 eV inside the valence band).", "Counting from the valence-band top, the study from r²SCAN+rVV10's energies, in HSE06's gap of 2.1 eV, has (0/−2) at 1.82 eV. That puts (0/−2) 0.24 eV below HSE06's conduction-band bottom.", "At a charge of 0, it has 1 S at 2.20 Å and 1 As at 2.47 Å, where S had 1 S at 2.05 Å and 1 As at 2.33 Å. At a charge of −2, it has 2 As at 2.39 to 2.54 Å, where S had 1 S at 2.05 Å and 1 As at 2.33 Å, and lies 0.4 Å off the site, and one S atom has moved 1.0 Å away from the defect's site.", "That near the conduction-band bottom, and at so high a charge, (0/−2) may not lie in the gap at all, given the error of the correction for the cell's size.", "The remaining notes are on the crystal's structure and ground state.", "Only estimates put some other structures of this formula higher, so one may still be lower. They rest partly on a stored DFT result in ABINIT's r²SCAN, shifted by a fit to the scale of our DFT code's r²SCAN+rVV10, and partly on a structure that a learned potential relaxed, and DFT didn't."]}, "run_times": {"this_property": ["Our DFT code, r²SCAN DFPT permittivity and Born charges with their ground state (24 atoms, 40 k-points, 40-point k-mesh for the density and further k-points of its own for the field's response): 2.2 min on 16 vCPUs (AMD EPYC).", "Our DFT code, RPA@r²SCAN dielectric matrix at one q-point with its ground state (24 atoms, 2 k-points, 2,272 empty bands, 100 eV screening cutoff): 2.0 min on 16 vCPUs (AMD EPYC).", "Our DFT code, DD-RSH-CAM single point (24 atoms, 36 k-points): 4.0 min on 32 vCPUs (AMD EPYC).", "Our DFT code, r²SCAN single point (24 atoms, 20 k-points): 17 s on 4 vCPUs (AMD EPYC).", "Our DFT code, r²SCAN single point (24 atoms, 72 k-points): 19 s on 16 vCPUs (AMD EPYC).", "Our DFT code, r²SCAN single point with band energies, 2 runs (24 atoms): 12 s (40 k-points, bands at 4 k-points) and 29 s (20 k-points, bands at 69 k-points) on 16 vCPUs (AMD EPYC).", "Our DFT code, r²SCAN single point with band energies (24 atoms, 20 k-points, bands at 5 k-points): 25 s on 4 vCPUs (AMD EPYC).", "Our DFT code, HSE06 single point (24 atoms, 36 k-points): 2.6 min on 32 vCPUs (AMD EPYC).", "Our DFT code, r²SCAN DFPT Γ-point phonons, permittivity and Born charges with their ground state (24 atoms, 40 k-points, 40-point k-mesh for the density and further k-points of its own for the field's response): 3.9 min on 16 vCPUs (AMD EPYC).", "pydefect, finite-size charge corrections, 20 runs: 2 to 4 s each on 4 vCPUs, summing to 61 s.", "Its runs, timed or not, include those on the perfect crystal, and the semilocal search for the defect's structures."]}}